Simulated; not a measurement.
{"formula": "YPtSb", "space_group": "F-43m", "property": "relaxed structure and ground state", "method": {"name": "r²SCAN", "program": "VASP 6.6.1", "in_general": "The crystal is relaxed with density functional theory in VASP, a plane-wave PAW code, using r²SCAN, a meta-GGA functional, with spin. DFT starts from a learned potential's guess (PET-MAD or PET-OMat) where that lies near the starting structure, and from the starting structure too where the guess goes far. A few collinear magnetic orders are tried wherever a moment survives, and the relaxation keeps the starting symmetry unless such an order lowers it. All this is at 0 K, for perfectly ordered crystals, without zero-point energy, spin–orbit coupling, a Hubbard U or long-range dispersion forces. VASP gives the energies, forces and stresses, and our own optimiser moves the atoms and the cell, with the stress corrected for the finite cutoff."}, "values": {"volume_Å3_per_atom": 23.8, "density_g_per_cm3": 9.44, "formation_energy_eV_per_atom": -1.357, "cohesive_energy_eV_per_atom": 5.46, "band_gap_eV": 0.44, "least_direct_gap_eV": 0.44, "magnetic_order": "none"}, "structure": {"cell": {"a": 6.585}, "sites": [["Y", "4a", 0, 0, 0], ["Pt", "4c", 0.25, 0.25, 0.25], ["Sb", "4b", 0.5, 0.5, 0.5]], "relaxed_in": "r²SCAN", "starting_structure": "a measured one from the Crystallography Open Database", "before_relaxation": {"space_group": "F-43m", "cell": {"a": 6.516}, "sites": [["Y", "4a", 0, 0, 0], ["Pt", "4c", 0.25, 0.25, 0.25], ["Sb", "4b", 0.5, 0.5, 0.5]]}}, "measured": ["Measured at an unlisted temperature: a = 6.516 Å (Proc. Rare Earth Res. Conf., 11th 2, 642, 1974; COD 1537831). The relaxed volume is 3.2% larger."], "notes_on_the_results": {"notes": ["Relaxed YPtSb: space group F-43m, 3 atoms in the primitive cell, 23.80 Å³ per atom, 9.44 g/cm³", "Neighbours: Y has 4 Pt at 2.85 Å and 6 Sb at 3.29 Å. Pt has 4 Y at 2.85 Å and 4 Sb at 2.85 Å. Sb has 4 Pt at 2.85 Å and 6 Y at 3.29 Å.", "Formation energy: −1.357 eV per atom, from hcp Y (space group P6_3/mmc, ferromagnetic in r²SCAN, unlike the real metal; the moments lower it by about 40 meV per atom), fcc Pt (space group Fm-3m) and rhombohedral Sb (space group R-3m).", "Magnetism: no moments survive from a start with parallel spins.", "Band gap (r²SCAN): 0.44 eV, direct, at Γ."]}, "run_times": {"this_calculation": ["VASP, r²SCAN single point, 3 runs (3 atoms): from 44 s (4×4×4 k-mesh, spin-polarised, light settings) to 82 s (8×8×8 k-mesh) on 4 vCPUs (AMD EPYC), summing to 3.1 min.", "The learned potential PET-OMat, finite-difference Hessian to precondition DFT's relaxation (3 atoms): 11 s on 4 vCPUs (AMD EPYC).", "VASP, r²SCAN relaxation (3 atoms, 5×5×5 k-mesh, 2 steps): 76 s on 4 vCPUs (AMD EPYC).", "VASP, r²SCAN single point with band energies (3 atoms, 7×7×7 k-mesh, bands at 74 k-points): 2.3 min on 4 vCPUs (AMD EPYC).", "Together these used 27 vCPU-minutes."]}}